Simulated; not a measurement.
{"material": "amorphous Al₂Hf₂O₇ on SiGe", "family": "amorphous insulators on silicon, germanium and other cubic channels", "design": {"channel": "SiGe", "host": "Al", "guest": "Hf", "share": 0.5, "nitrogen": 0}, "what": "one periodic stack of amorphous Al₂Hf₂O₇ and SiGe(001), with two interfaces", "formula": "Al24Hf24Ge44O100Si44", "method": "A stack is periodic, with two abrupt interfaces on SiGe(001), and has no native oxide, interlayer, hydrogen or fixed charge. The insulator has just enough extra anions to take the electrons of the faces' cut bonds. The channel is an unstrained, ordered cell of eight atoms, and not a random alloy. The insulator was melted and quenched between the faces by the learned potential PET-MAD, with every mass set to 25 u, under restraints that keep the channel whole, its back bonds free of anions, the anions apart and the film unpolarised. Then r²SCAN relaxed it for up to about eight steps at one k-point, with the channel's inner planes held, and lined up the two sides by the potentials at their atoms. The insulator's edges are medians over 6 cells of the glass alone, which PET-MAD quenched and r²SCAN relaxed. They are from PBE0 with 1/ε∞ of exact exchange, in one snapshot of PET-MAD's zero-point and 300 K vibrations. The channel's edges are HSE06's at r²SCAN's lattice, with the valence edge raised as spin–orbit coupling raises r²SCAN's. The code is our DFT code, but for the channel's lattice and spin–orbit shift and the glass's ε∞, which are VASP's.", "check_against_measurements": {"summary": "This method failed its check, against internal photoemission from one group on 12 channels and photoemission from seven groups on silicon. Between channels, a change in the insulator's conduction edge over the channel's valence edge was 0.68 eV off (root mean square), where 0.5 was allowed and predicting no change gives 0.70. A change of insulator was 0.69 eV off for electrons, against 0.64, and 0.87 for holes, against 0.92. Without silica, both were about twice as far off as predicting no change. Against internal photoemission, the conduction edges of insulators other than silica lay 0.5 eV too low on silicon, on average, and 0.5 eV too high on germanium. Barriers for holes were 0.7 eV too high on average, and Al₂O₃'s and HfO₂'s on silicon 0.9 to 2.3 eV too high. Nine of the alloy channels weren't compared, SiGe among them. The channel's gap, which the barrier for electrons subtracts, is unchecked, as are the density, the permittivity and the bonds.", "properties": {}}, "caveats": ["The potential feels no long-range field, and it sets where the ions near the interface end up, and so the interface's dipole. Melting eight pairs again in r²SCAN moved their mean barriers by up to 0.7 eV, and the standard errors leave that out.", "A stack has a gap if r²SCAN gives it over 0.3 eV at its one k-point. The others are averaged in, and the mean is unsound if they are the majority.", "By our own rule, a cell is partly crystallised if its cations' strongest Bragg peak is over half a perfect crystal's. Glassy ones have 0.15 to 0.4 of it, and some lie between.", "The hybrid's gaps of these glasses can miss those of real films by about 2 eV either way. Silica's is 9.9 eV against a measured 8.9 (Afanas'ev and Stesmans, 2000)."], "this_stack": {"electron_barrier_ev": 1.718, "hole_barrier_ev": 4.044, "r2scan_gap_at_one_k_point_ev": 1.108}, "mean_of_all_stacks": {"electron_barrier_ev": 2.212, "hole_barrier_ev": 3.549, "percent_with_a_gap": 90.0}, "partly_crystallised": false, "strongest_bragg_peak_of_the_cations": 0.193, "mean_atom_of_the_channel_faces": {"bonds_to_insulator_anions": 2.062, "bonds_to_insulator_cations": 0.0, "bonds_along_the_face": 0.0, "share_with_under_four_bonds": 0.0}, "largest_force_left_ev_angstrom": 0.135, "quench_ps": 13.8, "structure_from_learned_potential": {"lattice_angstrom": [[11.106, 0.0, 0.0], [0.0, 11.106, 0.0], [0.0, 0.0, 31.472]], "sites_fractional": [["Si", 0.0322, 0.0204, 0.436], ["Ge", 0.2397, 0.2294, 0.4463], ["Si", 0.0145, 0.5223, 0.4483], ["Ge", 0.2317, 0.7285, 0.4434], ["Si", 0.5097, 0.0253, 0.4416], ["Ge", 0.727, 0.2332, 0.4401], ["Si", 0.5141, 0.5158, 0.44], ["Ge", 0.7136, 0.7295, 0.4418], ["Si", 0.1182, 0.3775, 0.4037], ["Ge", 0.3797, 0.1306, 0.3957], ["Si", 0.1287, 0.8742, 0.3957], ["Ge", 0.3775, 0.6238, 0.3969], ["Si", 0.619, 0.3776, 0.3964], ["Ge", 0.8809, 0.1266, 0.3976], ["Si", 0.6063, 0.8747, 0.3984], ["Ge", 0.8785, 0.6275, 0.4011], ["Si", 0.0042, 0.2537, 0.3547], ["Ge", 0.2518, 0.0013, 0.3526], ["Si", 0.0016, 0.7495, 0.354], ["Ge", 0.2437, 0.4966, 0.3554], ["Si", 0.503, 0.2532, 0.352], ["Ge", 0.7453, 0.9976, 0.3552], ["Si", 0.4976, 0.7491, 0.3524], ["Ge", 0.751, 0.5017, 0.3546], ["Si", 0.1223, 0.125, 0.3088], ["Ge", 0.3778, 0.375, 0.3088], ["Si", 0.1223, 0.625, 0.3088], ["Ge", 0.3778, 0.875, 0.3088], ["Si", 0.6223, 0.125, 0.3088], ["Ge", 0.8778, 0.375, 0.3088], ["Si", 0.6223, 0.625, 0.3088], ["Ge", 0.8778, 0.875, 0.3088], ["Si", 0.0027, 0.0, 0.2647], ["Ge", 0.2472, 0.25, 0.2647], ["Si", 0.0027, 0.5, 0.2647], ["Ge", 0.2472, 0.75, 0.2647], ["Si", 0.5027, 0.0, 0.2647], ["Ge", 0.7472, 0.25, 0.2647], ["Si", 0.5027, 0.5, 0.2647], ["Ge", 0.7472, 0.75, 0.2647], ["Si", 0.1223, 0.375, 0.2206], ["Ge", 0.3778, 0.125, 0.2206], ["Si", 0.1223, 0.875, 0.2206], ["Ge", 0.3778, 0.625, 0.2206], ["Si", 0.6223, 0.375, 0.2206], ["Ge", 0.8778, 0.125, 0.2206], ["Si", 0.6223, 0.875, 0.2206], ["Ge", 0.8778, 0.625, 0.2206], ["Si", 0.0027, 0.25, 0.1764], ["Ge", 0.2472, 0.0, 0.1764], ["Si", 0.0027, 0.75, 0.1764], ["Ge", 0.2472, 0.5, 0.1764], ["Si", 0.5027, 0.25, 0.1764], ["Ge", 0.7472, 0.0, 0.1764], ["Si", 0.5027, 0.75, 0.1764], ["Ge", 0.7472, 0.5, 0.1764], ["Si", 0.1223, 0.125, 0.1323], ["Ge", 0.3778, 0.375, 0.1323], ["Si", 0.1223, 0.625, 0.1323], ["Ge", 0.3778, 0.875, 0.1323], ["Si", 0.6223, 0.125, 0.1323], ["Ge", 0.8778, 0.375, 0.1323], ["Si", 0.6223, 0.625, 0.1323], ["Ge", 0.8778, 0.875, 0.1323], ["Si", 0.0044, 0.0001, 0.0864], ["Ge", 0.2458, 0.252, 0.088], ["Si", 0.997, 0.5044, 0.0876], ["Ge", 0.2579, 0.7435, 0.087], ["Si", 0.5012, 0.0013, 0.0886], ["Ge", 0.7604, 0.2374, 0.0887], ["Si", 0.509, 0.4954, 0.0883], ["Ge", 0.748, 0.7484, 0.0866], ["Si", 0.1095, 0.3698, 0.0456], ["Ge", 0.3882, 0.1376, 0.0449], ["Si", 0.1315, 0.8745, 0.0454], ["Ge", 0.3949, 0.618, 0.0415], ["Si", 0.6372, 0.3671, 0.0488], ["Ge", 0.8885, 0.1239, 0.0377], ["Si", 0.6163, 0.8719, 0.0453], ["Ge", 0.884, 0.6348, 0.0394], ["Si", 0.0114, 0.2526, 0.9906], ["Ge", 0.2434, 0.0236, 0.0047], ["Si", 0.037, 0.742, 0.9975], ["Ge", 0.2254, 0.5137, 0.0071], ["Si", 0.5374, 0.238, 0.0024], ["Ge", 0.7286, 0.009, 0.0009], ["Si", 0.5108, 0.7494, 0.9955], ["Ge", 0.7786, 0.4675, 0.0023], ["O", 0.2917, 0.2419, 0.5015], ["O", 0.6259, 0.1296, 0.9891], ["O", 0.2242, 0.5277, 0.8524], ["Al", 0.8634, 0.7091, 0.8662], ["Hf", 0.5279, 0.3184, 0.7973], ["O", 0.7318, 0.7622, 0.8926], ["O", 0.7449, 0.2739, 0.4929], ["O", 0.494, 0.8713, 0.9032], ["O", 0.5813, 0.6544, 0.667], ["O", 0.2557, 0.114, 0.6644], ["Al", 0.349, 0.005, 0.6917], ["O", 0.1376, 0.3602, 0.7829], ["Hf", 0.1923, 0.1898, 0.7647], ["O", 0.0935, 0.123, 0.5678], ["Hf", 0.1861, 0.473, 0.735], ["O", 0.6076, 0.7013, 0.961], ["Al", 0.0864, 0.4694, 0.8238], ["O", 0.1617, 0.1184, 0.8245], ["O", 0.9776, 0.8214, 0.8641], ["O", 0.9309, 0.465, 0.8182], ["O", 0.3071, 0.1988, 0.5893], ["O", 0.6097, 0.4771, 0.6077], ["O", 0.236, 0.4397, 0.9581], ["O", 0.7475, 0.7938, 0.4914], ["O", 0.7051, 0.482, 0.9511], ["Hf", 0.1959, 0.7714, 0.6557], ["O", 0.8277, 0.5112, 0.7323], ["O", 0.3202, 0.9094, 0.6438], ["Hf", 0.863, 0.9056, 0.517], ["O", 0.9481, 0.4784, 0.491], ["O", 0.7729, 0.2958, 0.8934], ["O", 0.6535, 0.9876, 0.8638], ["O", 0.3424, 0.673, 0.6667], ["O", 0.3841, 0.4515, 0.6446], ["O", 0.4933, 0.0692, 0.6976], ["Hf", 0.0213, 0.0024, 0.8338], ["O", 0.596, 0.6603, 0.7668], ["Al", 0.5806, 0.5726, 0.8241], ["O", 0.4741, 0.3191, 0.5518], ["O", 0.1249, 0.1176, 0.4561], ["O", 0.9761, 0.9344, 0.4718], ["O", 0.0737, 0.0124, 0.8964], ["O", 0.3769, 0.0092, 0.8465], ["O", 0.0249, 0.472, 0.7021], ["O", 0.4499, 0.4808, 0.809], ["O", 0.1707, 0.8285, 0.7168], ["Hf", 0.9126, 0.3992, 0.9091], ["O", 0.0058, 0.8099, 0.954], ["Al", 0.9164, 0.9795, 0.6438], ["O", 0.2722, 0.0119, 0.9476], ["O", 0.8965, 0.7389, 0.7308], ["O", 0.8148, 0.0584, 0.5372], ["Hf", 0.6185, 0.2063, 0.6958], ["Al", 0.8818, 0.3853, 0.7018], ["O", 0.0363, 0.6787, 0.6588], ["Al", 0.3769, 0.8483, 0.5928], ["O", 0.8105, 0.2563, 0.719], ["O", 0.6874, 0.192, 0.7947], ["O", 0.1277, 0.6314, 0.9886], ["Hf", 0.5795, 0.3803, 0.9075], ["Al", 0.2495, 0.8873, 0.7639], ["O", 0.5764, 0.1123, 0.5503], ["Al", 0.1483, 0.1259, 0.9282], ["O", 0.5603, 0.2542, 0.8604], ["Al", 0.6541, 0.8925, 0.9101], ["Al", 0.5783, 0.3203, 0.5936], ["O", 0.279, 0.0329, 0.7436], ["O", 0.9161, 0.9925, 0.6994], ["O", 0.534, 0.2517, 0.6417], ["Hf", 0.1999, 0.0423, 0.608], ["O", 0.8355, 0.5636, 0.5775], ["Al", 0.8106, 0.5106, 0.7897], ["Hf", 0.7167, 0.1533, 0.8552], ["O", 0.7988, 0.668, 0.814], ["O", 0.2548, 0.2132, 0.8957], ["O", 0.6711, 0.4486, 0.8028], ["O", 0.8693, 0.5809, 0.9015], ["O", 0.5363, 0.3077, 0.7344], ["Al", 0.9474, 0.4883, 0.5457], ["O", 0.597, 0.9038, 0.7834], ["Hf", 0.9989, 0.8868, 0.7377], ["Al", 0.871, 0.2629, 0.6051], ["O", 0.218, 0.4419, 0.5317], ["O", 0.4292, 0.8649, 0.7188], ["O", 0.4332, 0.4517, 0.4752], ["Hf", 0.4852, 0.8782, 0.8365], ["Hf", 0.3258, 0.6174, 0.8105], ["O", 0.8637, 0.9263, 0.7816], ["O", 0.6299, 0.1046, 0.4507], ["Al", 0.6984, 0.623, 0.9208], ["O", 0.6142, 0.6096, 0.4581], ["O", 0.4302, 0.0155, 0.4842], ["Hf", 0.2231, 0.6303, 0.5399], ["O", 0.0542, 0.598, 0.5653], ["Al", 0.3813, 0.4214, 0.5257], ["O", 0.3425, 0.5798, 0.7439], ["Al", 0.0821, 0.849, 0.9075], ["Hf", 0.4109, 0.1255, 0.5359], ["Hf", 0.2497, 0.4001, 0.8997], ["O", 0.0712, 0.9208, 0.6333], ["O", 0.9565, 0.8239, 0.5601], ["O", 0.8375, 0.3808, 0.6463], ["O", 0.1308, 0.1372, 0.9871], ["O", 0.2309, 0.8075, 0.9016], ["Hf", 0.735, 0.7853, 0.7691], ["O", 0.8881, 0.1242, 0.6272], ["O", 0.5052, 0.3097, 0.9601], ["Al", 0.7135, 0.1744, 0.5346], ["O", 0.2541, 0.311, 0.7145], ["Al", 0.5714, 0.953, 0.7279], ["O", 0.161, 0.3417, 0.6241], ["O", 0.3892, 0.5615, 0.5575], ["O", 0.3957, 0.8238, 0.9783], ["O", 0.3402, 0.8011, 0.796], ["Al", 0.3063, 0.1452, 0.8472], ["O", 0.1425, 0.5851, 0.7831], ["O", 0.2469, 0.7455, 0.5908], ["O", 0.7416, 0.9585, 0.9487], ["O", 0.1081, 0.8978, 0.7905], ["O", 0.5028, 0.7645, 0.597], ["O", 0.883, 0.1172, 0.8294], ["O", 0.8207, 0.8429, 0.6335], ["O", 0.3576, 0.2337, 0.8033], ["Al", 0.7111, 0.7539, 0.6622], ["O", 0.024, 0.1159, 0.7583], ["O", 0.6945, 0.0579, 0.7252], ["O", 0.0247, 0.2455, 0.9371], ["O", 0.3303, 0.9779, 0.5659], ["O", 0.2754, 0.7502, 0.4971], ["O", 0.812, 0.623, 0.6557], ["Al", 0.7588, 0.502, 0.6215], ["O", 0.9028, 0.3789, 0.9772], ["O", 0.6295, 0.5403, 0.8787], ["Al", 0.3485, 0.876, 0.9283], ["Hf", 0.4711, 0.6883, 0.7172], ["O", 0.419, 0.4319, 0.8933], ["Hf", 0.8362, 0.1156, 0.7605], ["O", 0.4808, 0.6924, 0.8404], ["O", 0.1225, 0.6146, 0.4644], ["Hf", 0.9373, 0.705, 0.6032], ["Hf", 0.4619, 0.594, 0.6173], ["O", 0.9693, 0.3439, 0.5687], ["O", 0.0665, 0.3964, 0.8772], ["Hf", 0.1521, 0.2911, 0.5646], ["Al", 0.9296, 0.611, 0.6991], ["O", 0.6674, 0.8285, 0.7089], ["Hf", 0.3136, 0.2931, 0.6505], ["O", 0.7288, 0.2774, 0.5796]]}, "structure_after_r2scan": {"lattice_angstrom": [[11.106, 0.0, 0.0], [0.0, 11.106, 0.0], [0.0, 0.0, 31.472]], "sites_fractional": [["Si", 0.0362, 0.0216, 0.4375], ["Ge", 0.2411, 0.2324, 0.4415], ["Si", 0.0131, 0.5207, 0.4469], ["Ge", 0.2303, 0.7298, 0.4434], ["Si", 0.5087, 0.0258, 0.4405], ["Ge", 0.7226, 0.2349, 0.4401], ["Si", 0.513, 0.5191, 0.4397], ["Ge", 0.7137, 0.7306, 0.4399], ["Si", 0.1178, 0.3783, 0.4025], ["Ge", 0.3805, 0.1307, 0.3939], ["Si", 0.1268, 0.8742, 0.3962], ["Ge", 0.3763, 0.6269, 0.3968], ["Si", 0.6166, 0.3774, 0.3968], ["Ge", 0.8804, 0.1272, 0.3998], ["Si", 0.6059, 0.8742, 0.3983], ["Ge", 0.878, 0.6288, 0.4006], ["Si", 0.0024, 0.252, 0.3545], ["Ge", 0.251, 0.9993, 0.3521], ["Si", 0.0011, 0.75, 0.3535], ["Ge", 0.2442, 0.4978, 0.3546], ["Si", 0.5034, 0.2541, 0.351], ["Ge", 0.7456, 0.9982, 0.3555], ["Si", 0.4973, 0.7503, 0.3518], ["Ge", 0.75, 0.5005, 0.3543], ["Si", 0.1223, 0.125, 0.3088], ["Ge", 0.3778, 0.375, 0.3088], ["Si", 0.1223, 0.625, 0.3088], ["Ge", 0.3778, 0.875, 0.3088], ["Si", 0.6223, 0.125, 0.3088], ["Ge", 0.8778, 0.375, 0.3088], ["Si", 0.6223, 0.625, 0.3088], ["Ge", 0.8778, 0.875, 0.3088], ["Si", 0.0027, 0.0, 0.2647], ["Ge", 0.2472, 0.25, 0.2647], ["Si", 0.0027, 0.5, 0.2647], ["Ge", 0.2472, 0.75, 0.2647], ["Si", 0.5027, 0.0, 0.2647], ["Ge", 0.7472, 0.25, 0.2647], ["Si", 0.5027, 0.5, 0.2647], ["Ge", 0.7472, 0.75, 0.2647], ["Si", 0.1223, 0.375, 0.2206], ["Ge", 0.3778, 0.125, 0.2206], ["Si", 0.1223, 0.875, 0.2206], ["Ge", 0.3778, 0.625, 0.2206], ["Si", 0.6223, 0.375, 0.2206], ["Ge", 0.8778, 0.125, 0.2206], ["Si", 0.6223, 0.875, 0.2206], ["Ge", 0.8778, 0.625, 0.2206], ["Si", 0.0027, 0.25, 0.1764], ["Ge", 0.2472, 0.0, 0.1764], ["Si", 0.0027, 0.75, 0.1764], ["Ge", 0.2472, 0.5, 0.1764], ["Si", 0.5027, 0.25, 0.1764], ["Ge", 0.7472, 0.0, 0.1764], ["Si", 0.5027, 0.75, 0.1764], ["Ge", 0.7472, 0.5, 0.1764], ["Si", 0.1223, 0.125, 0.1323], ["Ge", 0.3778, 0.375, 0.1323], ["Si", 0.1223, 0.625, 0.1323], ["Ge", 0.3778, 0.875, 0.1323], ["Si", 0.6223, 0.125, 0.1323], ["Ge", 0.8778, 0.375, 0.1323], ["Si", 0.6223, 0.625, 0.1323], ["Ge", 0.8778, 0.875, 0.1323], ["Si", 0.0029, 0.0004, 0.0865], ["Ge", 0.2453, 0.2515, 0.0881], ["Si", 0.996, 0.503, 0.0874], ["Ge", 0.257, 0.7434, 0.0869], ["Si", 0.5004, 0.0009, 0.0883], ["Ge", 0.7586, 0.2381, 0.0886], ["Si", 0.5063, 0.4969, 0.0887], ["Ge", 0.7469, 0.749, 0.0868], ["Si", 0.1086, 0.368, 0.0453], ["Ge", 0.3845, 0.1351, 0.044], ["Si", 0.1278, 0.8726, 0.0454], ["Ge", 0.3905, 0.615, 0.0405], ["Si", 0.6314, 0.3666, 0.0493], ["Ge", 0.883, 0.1204, 0.037], ["Si", 0.6137, 0.8698, 0.0445], ["Ge", 0.8791, 0.6325, 0.039], ["Si", 0.0063, 0.25, 0.992], ["Ge", 0.2378, 0.0211, 0.0047], ["Si", 0.0329, 0.7386, 0.9985], ["Ge", 0.2215, 0.5105, 0.0063], ["Si", 0.5336, 0.2375, 0.003], ["Ge", 0.7216, 0.0068, 0.9997], ["Si", 0.505, 0.7479, 0.9958], ["Ge", 0.7705, 0.4661, 0.0029], ["O", 0.3063, 0.2513, 0.4947], ["O", 0.6241, 0.1319, 0.9885], ["O", 0.21, 0.5269, 0.8518], ["Al", 0.8508, 0.7022, 0.8645], ["Hf", 0.5133, 0.3125, 0.7972], ["O", 0.7204, 0.7571, 0.8911], ["O", 0.7298, 0.2814, 0.4931], ["O", 0.4822, 0.8661, 0.9021], ["O", 0.5655, 0.652, 0.6639], ["O", 0.2449, 0.111, 0.6622], ["Al", 0.333, 0.9995, 0.6897], ["O", 0.1378, 0.3633, 0.7836], ["Hf", 0.1758, 0.1907, 0.7623], ["O", 0.0758, 0.1235, 0.5682], ["Hf", 0.1711, 0.4725, 0.734], ["O", 0.5987, 0.6964, 0.9604], ["Al", 0.0726, 0.4697, 0.8226], ["O", 0.1443, 0.1109, 0.8217], ["O", 0.9683, 0.8126, 0.8636], ["O", 0.9213, 0.4635, 0.8106], ["O", 0.2888, 0.2006, 0.5874], ["O", 0.5929, 0.4718, 0.6061], ["O", 0.2256, 0.4373, 0.9564], ["O", 0.7514, 0.8009, 0.4884], ["O", 0.7021, 0.4761, 0.95], ["Hf", 0.18, 0.7666, 0.6528], ["O", 0.8041, 0.5015, 0.7287], ["O", 0.305, 0.9043, 0.6415], ["Hf", 0.8605, 0.913, 0.5162], ["O", 0.9415, 0.4754, 0.4886], ["O", 0.7634, 0.2877, 0.893], ["O", 0.6402, 0.9818, 0.8618], ["O", 0.3261, 0.6691, 0.6642], ["O", 0.3704, 0.4494, 0.6451], ["O", 0.4788, 0.0603, 0.6954], ["Hf", 0.0087, 0.9922, 0.8343], ["O", 0.5797, 0.654, 0.7644], ["Al", 0.5652, 0.5665, 0.8237], ["O", 0.4592, 0.3152, 0.5509], ["O", 0.1321, 0.119, 0.4559], ["O", 0.989, 0.9402, 0.4764], ["O", 0.0618, 0.0055, 0.8967], ["O", 0.3608, 0.0064, 0.8466], ["O", 0.0068, 0.466, 0.7017], ["O", 0.4348, 0.4759, 0.808], ["O", 0.1563, 0.8183, 0.7151], ["Hf", 0.898, 0.3929, 0.9115], ["O", 0.9969, 0.8038, 0.9547], ["Al", 0.9045, 0.9745, 0.6439], ["O", 0.2625, 0.0083, 0.9471], ["O", 0.8725, 0.7253, 0.7289], ["O", 0.8056, 0.0656, 0.5344], ["Hf", 0.6031, 0.1988, 0.6946], ["Al", 0.8647, 0.3757, 0.7004], ["O", 0.0183, 0.6748, 0.6574], ["Al", 0.3578, 0.8433, 0.5891], ["O", 0.7863, 0.249, 0.7158], ["O", 0.6784, 0.1877, 0.7937], ["O", 0.1275, 0.6318, 0.9886], ["Hf", 0.567, 0.3737, 0.9069], ["Al", 0.2337, 0.8832, 0.7614], ["O", 0.5632, 0.1097, 0.5496], ["Al", 0.1373, 0.1204, 0.9284], ["O", 0.5519, 0.248, 0.8593], ["Al", 0.6426, 0.8875, 0.9085], ["Al", 0.561, 0.3151, 0.5927], ["O", 0.2599, 0.0295, 0.741], ["O", 0.9099, 0.9862, 0.7003], ["O", 0.5151, 0.2478, 0.641], ["Hf", 0.1869, 0.0405, 0.6061], ["O", 0.8172, 0.558, 0.5746], ["Al", 0.7939, 0.5063, 0.7864], ["Hf", 0.7069, 0.1473, 0.8537], ["O", 0.7817, 0.6633, 0.8125], ["O", 0.2352, 0.2087, 0.8939], ["O", 0.6567, 0.4444, 0.8023], ["O", 0.8562, 0.5747, 0.8993], ["O", 0.5186, 0.2944, 0.7344], ["Al", 0.93, 0.4844, 0.543], ["O", 0.5788, 0.9, 0.7824], ["Hf", 0.9818, 0.8655, 0.7356], ["Al", 0.8531, 0.2558, 0.6042], ["O", 0.1978, 0.4297, 0.5294], ["O", 0.4104, 0.859, 0.7185], ["O", 0.4269, 0.4639, 0.4753], ["Hf", 0.4683, 0.8757, 0.836], ["Hf", 0.3111, 0.6148, 0.809], ["O", 0.8499, 0.9185, 0.7789], ["O", 0.6289, 0.1035, 0.4518], ["Al", 0.6877, 0.6177, 0.92], ["O", 0.6168, 0.61, 0.4574], ["O", 0.4251, 0.0158, 0.4823], ["Hf", 0.2074, 0.6223, 0.5366], ["O", 0.0368, 0.594, 0.5631], ["Al", 0.362, 0.4052, 0.5206], ["O", 0.328, 0.5774, 0.7425], ["Al", 0.0715, 0.8419, 0.908], ["Hf", 0.3995, 0.1242, 0.5336], ["Hf", 0.2332, 0.3965, 0.8982], ["O", 0.0595, 0.9205, 0.6333], ["O", 0.9371, 0.8257, 0.5622], ["O", 0.8231, 0.3759, 0.6447], ["O", 0.1242, 0.1347, 0.9869], ["O", 0.2207, 0.8024, 0.9022], ["Hf", 0.7154, 0.7809, 0.7682], ["O", 0.8719, 0.1189, 0.6276], ["O", 0.498, 0.309, 0.9606], ["Al", 0.6979, 0.1754, 0.5326], ["O", 0.2373, 0.3101, 0.7129], ["Al", 0.5549, 0.9479, 0.7268], ["O", 0.1451, 0.3441, 0.6256], ["O", 0.3659, 0.5492, 0.5565], ["O", 0.3918, 0.8246, 0.9781], ["O", 0.3191, 0.8004, 0.7968], ["Al", 0.2871, 0.1407, 0.8457], ["O", 0.1287, 0.5869, 0.7818], ["O", 0.2267, 0.742, 0.5878], ["O", 0.7286, 0.9575, 0.9466], ["O", 0.0893, 0.8983, 0.7869], ["O", 0.4823, 0.7577, 0.5936], ["O", 0.8721, 0.1048, 0.828], ["O", 0.8071, 0.8391, 0.6349], ["O", 0.3452, 0.2276, 0.8031], ["Al", 0.6961, 0.7488, 0.6613], ["O", 0.0044, 0.1503, 0.753], ["O", 0.6799, 0.0503, 0.7238], ["O", 0.0142, 0.2425, 0.9381], ["O", 0.3156, 0.9775, 0.564], ["O", 0.2708, 0.7488, 0.4977], ["O", 0.7943, 0.6166, 0.6526], ["Al", 0.7429, 0.4942, 0.6187], ["O", 0.896, 0.3762, 0.979], ["O", 0.6119, 0.5357, 0.8789], ["Al", 0.3386, 0.872, 0.9285], ["Hf", 0.456, 0.6835, 0.7141], ["O", 0.4044, 0.4147, 0.8911], ["Hf", 0.8252, 0.1099, 0.7578], ["O", 0.4682, 0.6893, 0.8382], ["O", 0.1214, 0.6115, 0.4651], ["Hf", 0.9195, 0.6974, 0.6014], ["Hf", 0.4449, 0.5879, 0.614], ["O", 0.9492, 0.342, 0.5684], ["O", 0.0467, 0.3971, 0.876], ["Hf", 0.1304, 0.2933, 0.567], ["Al", 0.9087, 0.6004, 0.6963], ["O", 0.6483, 0.8225, 0.7078], ["Hf", 0.3006, 0.2908, 0.6499], ["O", 0.7115, 0.2734, 0.5793]]}, "definitions": "The barrier for holes is the channel's valence edge less the insulator's, and that for electrons is the insulator's conduction edge less the channel's. By our own rule, the glass's valence edge passes over one filled level for every 20 anions, which in oxides usually puts it 0.2 to 0.7 eV under the highest, and with nitrogen can put it further. Its conduction edge passes over up to as many empty levels that are spread over fewer than ten atoms.", "run_times": ["r²SCAN and HSE06 on the channel's crystal in our DFT code (8 atoms): 40 s on 16 vCPUs (AMD EPYC).", "melt, quench and vibrations of the glass with PET-MAD, 6 runs (110 atoms): 1,183 to 3,055 s each on 4 vCPUs (AMD EPYC, Intel Xeon).", "r²SCAN relaxation of the glass in our DFT code, 6 runs (110 atoms): 103 to 421 s each on 16 vCPUs (AMD EPYC, Intel Xeon).", "levels of the glass in our DFT code, once with HSE06 and twice with dielectric-dependent PBE0, 6 runs (110 atoms): 289 to 497 s each on 16 vCPUs (AMD EPYC).", "melt and quench of the insulator on the channel with PET-MAD, 10 runs (236 atoms): 584 to 1,478 s each on 16 vCPUs (AMD EPYC, Intel Xeon).", "r²SCAN relaxation of the stack in our DFT code, 10 runs (236 atoms): 184 to 511 s each on 16 vCPUs (AMD EPYC, Intel Xeon)."]}